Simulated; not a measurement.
{"formula": "Na2TiGeO5", "space_group": "P4/nmm", "property": "electronic permittivity and Born charges", "method": {"name": "HSE06 perturbation theory, with the ions held, on the structure from r²SCAN", "program": "dft", "known_error": "In our tests of HSE06 on 19 crystals without moments, the electronic permittivity was typically 2% from the measured one, and at worst 35% too low."}, "notes": ["The indices and the reflectance, at normal incidence, hold well below the gap and above the vibrations, and the polarisability is by Clausius and Mossotti's relation. A single permittivity is a mean over directions, and the single index and the reflectance follow from the mean electronic permittivity. The principal indices are listed lowest first, and the birefringence is their spread.", "Tensors have x along a and y in the plane of a and b, and a Born tensor is that of the atom at its site's listed position, with a row for each direction of the field. An element's sites are numbered in the structure's order.", "The structure's stability wasn't tested in HSE06.", "The remaining notes are on the crystal's structure and ground state.", "In a wide-gap oxide of Ti, V, Nb, Ta, Mo or W, the gap in r²SCAN is typically 0 to 15% below the measured edge of absorption, by our tests."], "structure": {"origin_choice": 2, "cell": {"a": 6.643, "c": 5.139}, "sites": [["Na", "4d", 0, 0, 0], ["Ti", "2c", 0.25, 0.25, 0.4272], ["Ge", "2b", 0.75, 0.25, 0.5], ["O", "2c", 0.25, 0.25, 0.7591], ["O", "8i", 0.25, 0.534, 0.3047]], "relaxed_in": "r²SCAN", "starting_structure": "a measured one from the Crystallography Open Database"}, "values": {"electronic_permittivity": 3.0, "refractive_index": 1.73, "principal_refractive_indices": [1.648, 1.772, 1.772], "birefringence": 0.124, "reflectance_below_the_gap": 0.072, "electronic_polarisability_Å3_per_formula_unit": 10.8, "electronic_permittivity_tensor": [[3.14, 0, 0], [0, 3.14, 0], [0, 0, 2.72]], "born_charges_e": [{"site": "Na", "mean": 1.11, "tensor": [[0.98, 0.05, 0.02], [0.05, 0.98, 0.02], [-0.03, -0.03, 1.37]]}, {"site": "Ti", "mean": 3.95, "tensor": [[4.51, 0, 0], [0, 4.51, 0], [0, 0, 2.82]]}, {"site": "Ge", "mean": 3.28, "tensor": [[3.93, 0, 0], [0, 3.93, 0], [0, 0, 1.99]]}, {"site": "O1", "mean": -1.57, "tensor": [[-1.06, 0, 0], [0, -1.06, 0], [0, 0, -2.58]]}, {"site": "O2", "mean": -1.97, "tensor": [[-1.36, 0, 0], [0, -3.32, 0], [0, 0, -1.24]]}]}, "ground_state": {"method": "r²SCAN", "program": "dft", "energy_above_hull_meV_per_atom": 0, "magnetic_order": "none"}, "run_times": {"this_property": ["HSE06 single point (18 atoms, 3×3×3 k-mesh): 7 s on 16 vCPUs (AMD EPYC).", "HSE06 DFPT permittivity and Born charges with their ground state (18 atoms, 3×3×3 k-mesh, further k-points of its own for the field's response): 29 s on 16 vCPUs (AMD EPYC).", "Together these used 9.6 vCPU-minutes."]}}